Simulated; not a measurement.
{"formula": "Rb2CaGeI6", "space_group": "Fm-3m", "property": "spin–orbit splittings at the band edges", "method": {"name": "r²SCAN with spin–orbit coupling", "program": "dft", "known_error": "In our tests on 11 semiconductors with no atom heavier than tellurium, r²SCAN's split-off energies were typically 5% under the measured ones (in Carrier and Wei, arXiv:cond-mat/0403409), while its gaps are usually too narrow, and its spin splittings have had only one test against measurement (Sakano et al., arXiv:1205.3005)."}, "notes": ["The bands, and so the gap, were made self-consistent with spin–orbit coupling, with no atom moved.", "The crystal has an inversion, which with time reversal keeps every level twofold, so no band's spins are split.", "The remaining notes are on the crystal's structure and ground state.", "The gap of a halide in r²SCAN+rVV10 is typically 25 to 35% too narrow, by our tests.", "With spin–orbit coupling a gap in r²SCAN+rVV10 is usually too narrow, so it needn't be nearer the real one than the gap without."], "values": {"r²SCAN_gap_without_the_coupling_eV": 2.98, "r²SCAN_gap_with_the_coupling_eV": 2.8, "valence_top_at": "Γ", "conduction_bottom_at": "L", "valence_spin_splitting_meV": 0, "valence_spin_splitting_coefficient_α_eV_Å": 0, "conduction_spin_splitting_meV": 0, "conduction_spin_splitting_coefficient_α_eV_Å": 0}, "structure": {"cell": {"a": 11.983}, "sites": [["Rb", "8c", 0.25, 0.25, 0.25], ["Ca", "4a", 0, 0, 0], ["Ge", "4b", 0.5, 0.5, 0.5], ["I", "24e", 0.2545, 0, 0]], "relaxed_in": "r²SCAN+rVV10", "starting_structure": "a calculated one from the Alexandria database"}, "ground_state": {"method": "r²SCAN+rVV10", "program": "dft", "energy_above_hull_meV_per_atom": 80, "magnetic_order": "none"}, "notes_on_the_results": {"notes": ["Without the coupling, neither edge is a threefold level that lies clear of the other bands, so no split-off energy is given."]}, "run_times": {"this_property": ["r²SCAN single point, 2 runs (10 atoms): 7 s (3×3×3 k-mesh) and 15 s (5×5×5 k-mesh) on 4 vCPUs (Intel Xeon).", "r²SCAN single point with band energies, 2 runs (10 atoms, 3×3×3 k-mesh): 25 s (bands at 22 k-points) and 25 s (bands at 25 k-points) on 4 vCPUs (Intel Xeon).", "r²SCAN+SOC single point with band energies (10 atoms, 3×3×3 k-mesh, with a search for the band edges over many further k-points): 12 s on 16 vCPUs (AMD EPYC).", "Together these used 8.0 vCPU-minutes."]}}